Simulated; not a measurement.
{"formula": "Y2HfS5", "space_group": "Cmcm", "property": "Bader charges", "method": {"name": "r²SCAN+rVV10, with Bader's analysis of the density", "program": "our DFT code", "known_error": "In our tests on over 100 crystals, our DFT code's and VASP's mean charges of an element differed by 0.01 e in the median, and by about 0.3 e at most, in perchlorates, where our DFT code's match a calculation with all the electrons."}, "notes": ["Sites are numbered by element in the order of the structure's list, and are given only where an element's atoms differ by 0.05 e or more.", "A Bader charge is not an oxidation state: in a salt it's usually smaller, and in an alloy it also counts how the atoms share the space.", "Our own script averages the atoms' charges, and gives any maximum of the density on a bond between two like atoms of a non-metal or metalloid to those atoms.", "The values leave out spin–orbit coupling.", "The remaining notes are on the crystal's structure and ground state.", "The gap in r²SCAN+rVV10 is typically 20 to 30% too narrow, by our tests."], "values": {"mean_charges_e": {"Y": 2.04, "Hf": 2.29, "S": -1.27}, "charges_of_unlike_sites_e": {"S1": -1.3, "S2": -1.22, "S3": -1.32}, "mean_basin_volumes_Å3": {"Y": 14.7, "Hf": 12.8, "S": 33.0}}, "structure": {"cell": {"a": 5.177, "b": 12.996, "c": 12.648}, "sites": [["Y", "8f", 0, 0.1456, 0.0621], ["Hf", "4c", 0, 0.8082, 0.25], ["S", "4c", 0, 0.2659, 0.25], ["S", "8f", 0, 0.0493, 0.6231], ["S", "8f", 0, 0.31, 0.5842]], "relaxed_in": "r²SCAN+rVV10", "starting_structure": "a calculated one from the Alexandria database"}, "ground_state": {"method": "r²SCAN+rVV10", "program": "our DFT code", "energy_above_hull_meV_per_atom": 116, "magnetic_order": "none"}, "notes_on_the_results": {"notes": ["The basins leave out 3% of the cell, where the density is under 0.001 electrons per bohr³.", "The remaining notes are on the crystal's structure and ground state.", "The crystal lies 116 meV per atom above another structure of this formula, a measured one (COD 2106527) in space group Pnma."]}, "run_times": {"this_property": ["Our DFT code, r²SCAN+rVV10 single point with Bader charges (16 atoms, 80 k-points): 46 s on 4 vCPUs (Intel Xeon)."]}}